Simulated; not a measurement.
{"formula": "BaDy2CuO5", "space_group": "Pnma", "property": "relaxed structure and ground state", "method": {"name": "r²SCAN0", "program": "our DFT code", "in_general": "The crystal is relaxed with density functional theory in our DFT code, a plane-wave PAW code, using r²SCAN0, a hybrid of r²SCAN with a quarter of exact exchange, with spin. DFT starts from a learned potential's guess (PET-MAD or PET-OMat) where that lies near the starting structure, and from the starting structure too where the guess goes far. A few collinear magnetic orders are tried wherever a moment survives, and the relaxation keeps the starting symmetry unless such an order lowers it. All this is at 0 K, for perfectly ordered crystals, without zero-point energy, spin–orbit coupling, a Hubbard U or long-range dispersion forces. Here r²SCAN relaxes each crystal first and searches its magnetic orders. r²SCAN0 then relaxes it again on a coarser k-mesh, and its energy is corrected to the usual mesh by the change that r²SCAN shows between the two. In HSE06, where we tested it, that leaves an error of about 2 meV per atom in an insulator, and up to 20 in a metal. Where both functionals give a crystal no moments and a gap of over 0.15 eV, and r²SCAN shows that the coarser mesh displaces its structure, that is corrected in the same way.", "caveats": ["Holding 4f in the core can leave false steps in formation energy against La and Lu, which keep it in the valence. We haven't measured them in r²SCAN0. A frozen 4f shell overstates the lanthanides' contraction. In our r²SCAN tests against measured cells, insulators' volumes were typically 2% too large with Pr or Nd and 1 to 2% too small with Dy to Tm, against 0.5% too large with Y, La or Lu.", "Our PAW files hold the 4f electrons of Dy in the core, as those of a trivalent ion, so its 4f moments and levels are left out unless a method treats that shell by name."]}, "notes": ["Dy is calculated as trivalent, with its 4f electrons held in the core, so their moment and levels are left out. Its PAW file is pslibrary's, regenerated by Quantum ESPRESSO 7.5's atomic code with an added f projector that was set by agreement with VASP.", "Holding 4f in the core can leave false steps in formation energy against La and Lu, which keep it in the valence. We haven't measured them in r²SCAN0. A frozen 4f shell overstates the lanthanides' contraction. In our r²SCAN tests against measured cells, insulators' volumes were typically 2% too large with Pr or Nd and 1 to 2% too small with Dy to Tm, against 0.5% too large with Y, La or Lu."], "values": {"volume_Å3_per_atom": 13.45, "density_g_per_cm3": 8.31, "formation_energy_eV_per_atom": -3.083, "band_gap_eV": 5.25, "least_direct_gap_eV": 5.26, "magnetic_order_without_4f_moments": "antiferromagnetic", "net_spin_moment_without_4f_moments_μB_per_formula_unit": 0.0, "largest_atomic_spin_moment_without_4f_moments_μB": 0.75}, "structure": {"cell": {"a": 12.104, "b": 5.632, "c": 7.1}, "sites": [["Ba", "4c", 0.0955, 0.25, 0.0694], ["Dy", "4c", 0.2115, 0.25, 0.6161], ["Dy", "4c", 0.426, 0.25, 0.8965], ["Cu", "4c", 0.3401, 0.25, 0.2866], ["O", "4c", 0.3996, 0.25, 0.5801], ["O", "8d", 0.0678, 0.5075, 0.6652], ["O", "8d", 0.2278, 0.005, 0.3555]], "relaxed_in": "r²SCAN0", "starting_structure": "a measured one from the Crystallography Open Database", "before_relaxation": {"space_group": "Pnma", "cell": {"a": 12.248, "b": 5.66, "c": 7.173}, "sites": [["Ba", "4c", 0.0955, 0.25, 0.0704], ["Dy", "4c", 0.2111, 0.25, 0.6158], ["Dy", "4c", 0.4259, 0.25, 0.8961], ["Cu", "4c", 0.3406, 0.25, 0.285], ["O", "4c", 0.4005, 0.25, 0.5683], ["O", "8d", 0.0643, 0.5044, 0.6628], ["O", "8d", 0.2338, 0.0038, 0.3352]]}}, "measured": ["Measured at an unlisted temperature: a = 12.248 Å, b = 5.660 Å and c = 7.173 Å (Kan et al., Journal of the European Ceramic Society 21, 2593, 2001; COD 1526528). The relaxed volume is 2.7% smaller. In the measured cell, the relaxed fractional coordinates put every atom within 0.17 Å of its measured place."], "notes_on_the_results": {"notes": ["Relaxed BaDy₂CuO₅: space group Pnma, 36 atoms in the primitive cell, 13.45 Å³ per atom, 8.31 g/cm³", "Neighbours: Ba has 11 O at 2.60 to 3.23 Å. Dy1 has 7 O (3 at 2.29, 2 at 2.32 and 2 at 2.34 Å). Dy2 has 7 O at 2.27 to 2.37 Å and 1 Cu at 2.96 Å. Cu has 5 O (2 at 1.96, 2 at 2.00 and 1 at 2.21 Å) and 2 Dy at 2.81 and 2.96 Å [CuO₅ square pyramid]. O1 has 1 Cu at 2.21 Å, 2 Dy at 2.27 and 2.29 Å and 3 Ba (1 at 2.60 and 2 at 2.82 Å). O2 and O3 have 1 Cu at 1.96 to 2.00 Å, 3 Dy at 2.29 to 2.37 Å and 2 Ba at 2.93 to 3.23 Å. The shortest Ba–Cu distance is 3.26 Å, Dy–Dy 3.27 Å, Ba–Dy 3.51 Å and Ba–Ba 3.77 Å.", "DFT ends in this structure both from the starting structure and from a learned potential's guess. Those two relaxations were in r²SCAN, from whose result r²SCAN0 went on.", "Formation energy: −3.083 eV per atom, from bcc Ba (space group Im-3m), hcp Dy (space group P6_3/mmc, with weak ferromagnetic 5d moments in r²SCAN0), fcc Cu (space group Fm-3m) and O₂ molecules.", "Magnetism: antiferromagnetic, with no net moment. Spins are opposed in half of the Cu–Cu pairs at 5.03 Å and in all at 5.63 Å. The spins form alternating (011) layers, 4.4 Å apart. The moments within atomic spheres, whose radii are about 0.4 of each atom's shortest bond and so grow with it, are Cu ±0.75, O2 ±0.07, O3 ±0.07 μB. Dy's 4f moment is left out, since its 4f electrons are held in the core. r²SCAN searched the magnetic orders from 14 collinear starts, and its best with opposed spins was then relaxed in r²SCAN0, as were parallel spins. In r²SCAN0 it lies 5.1 meV per Cu below them. The hybrid's coarser k-mesh shifts r²SCAN's own difference between the two by 9 meV per Cu, and may shift the hybrid's by much of that. So that difference isn't given as the energy between orders. In r²SCAN itself, the best order with opposed spins lies 10.3 meV per Cu below parallel spins.", "r²SCAN had relaxed the crystal to 13.62 Å³ per atom.", "Band gap (r²SCAN0): 5.25 eV, indirect. The least direct gap is 5.26 eV. That is in the zone of the magnetic cell, which is twice as large as the crystal's primitive cell and folds its bands. On this structure r²SCAN's gap is 1.60 eV, and direct."]}, "run_times": {"this_calculation": ["The learned potential PET-OMat, first guess at the structure, which DFT may not use (36 atoms): 8 s on 4 vCPUs (Intel Xeon).", "Our DFT code, r²SCAN single point, 20 runs (spin-polarised): from 9 s (72 atoms, 3 k-points) to 89 s (36 atoms, 96 k-points) on 16 vCPUs, summing to 11 min.", "Our DFT code, r²SCAN single point, 7 runs (36 atoms): from 15 s (18 k-points, light settings) to 40 s (18 k-points, spin-polarised, light settings) on 4 vCPUs (AMD EPYC), summing to 3.1 min.", "Our DFT code, r²SCAN relaxation, 2 runs (36 atoms, spin-polarised, 5 steps): 28 s (24 k-points) and 67 s (40 k-points) on 16 vCPUs.", "Our DFT code, r²SCAN0 single point, 2 runs (72 atoms, 3 k-points, spin-polarised): 5.1 to 7.2 min each on 32 vCPUs.", "Our DFT code, r²SCAN0 single point, 2 runs (36 atoms, 6 k-points, spin-polarised): 3.2 to 4.0 min each on 16 vCPUs.", "Our DFT code, PBEsol+U single point, 2 runs (72 atoms, 4 k-points, spin-polarised): 28 to 37 s each on 16 vCPUs.", "Our DFT code, PBEsol+U single point, 2 runs (36 atoms, 6 k-points, spin-polarised): 22 to 24 s each on 4 vCPUs (AMD EPYC).", "Our DFT code, PBEsol+U search for the lowest filling of the orbitals, 2 runs (spin-polarised, light settings): 18 s (36 atoms, 6 k-points) and 48 s (72 atoms, 4 k-points) on 4 vCPUs (AMD EPYC).", "Our DFT code, r²SCAN0 relaxation (72 atoms, 3 k-points, spin-polarised, 7 steps): 38 min on 32 vCPUs (AMD EPYC).", "Our DFT code, r²SCAN0 relaxation (36 atoms, 6 k-points, spin-polarised, 6 steps): 14 min on 16 vCPUs (AMD EPYC).", "Our DFT code, r²SCAN single point with band energies, 3 runs (72 atoms, 48 k-points, spin-polarised): from 2.3 min (bands at 21 k-points) to 2.7 min (bands at 24 k-points) on 16 vCPUs (AMD EPYC), summing to 7.5 min.", "Our DFT code, r²SCAN0 single point with band energies (72 atoms, 4 k-points, bands at 3 k-points, spin-polarised): 23 min on 32 vCPUs (AMD EPYC).", "Together these used 51 vCPU-hours."]}}